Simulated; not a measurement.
{"formula": "SrSnSe3", "space_group": "P2_1/c", "property": "Bader charges", "method": {"name": "r²SCAN+rVV10, with Bader's analysis of the density", "program": "our DFT code", "known_error": "In our tests on over 100 crystals, our DFT code's and VASP's mean charges of an element differed by 0.01 e in the median, and by about 0.3 e at most, in perchlorates, where our DFT code's match a calculation with all the electrons."}, "notes": ["Sites are numbered by element in the order of the structure's list, and are given only where an element's atoms differ by 0.05 e or more.", "A Bader charge is not an oxidation state: in a salt it's usually smaller, and in an alloy it also counts how the atoms share the space.", "Our own script averages the atoms' charges, and gives any maximum of the density on a bond between two like atoms of a non-metal or metalloid to those atoms.", "The values leave out spin–orbit coupling.", "The remaining notes are on the crystal's structure and ground state.", "The gap in r²SCAN+rVV10 is typically 20 to 30% too narrow, by our tests."], "caution": "The crystal's structure or ground state is in some doubt; see the notes after the results.", "structure": {"cell": {"a": 7.846, "b": 6.691, "c": 10.835, "beta": 97.03}, "sites": [["Sr", "4e", 0.1516, 0.2312, 0.1593], ["Sn", "4e", 0.3996, 0.7379, 0.036], ["Se", "4e", 0.0961, 0.7241, 0.1032], ["Se", "4e", 0.3018, 0.0896, 0.9205], ["Se", "4e", 0.4521, 0.5691, 0.8294]], "relaxed_in": "r²SCAN+rVV10", "starting_structure": "a calculated one from the Alexandria database"}, "values": {"mean_charges_e": {"Sr": 1.56, "Sn": 1.32, "Se": -0.96}, "charges_of_unlike_sites_e": {"Se1": -1.06, "Se2": -0.93, "Se3": -0.89}, "mean_basin_volumes_Å3": {"Sr": 21.0, "Sn": 18.1, "Se": 34.0}}, "ground_state": {"method": "r²SCAN+rVV10", "program": "our DFT code", "energy_above_hull_meV_per_atom": 85, "magnetic_order": "none"}, "notes_on_the_results": {"notes": ["The remaining notes are on the crystal's structure and ground state.", "The crystal's relaxation moved far from the starting structure.", "Another structure of this formula, one built by analogy with a form of SrSnS₃, in space group Pnma, lies 83 meV per atom below the crystal."]}, "run_times": {"this_property": ["Our DFT code, r²SCAN+rVV10 single point with Bader charges (20 atoms, 72 k-points): 26 s on 16 vCPUs (Intel Xeon)."]}}